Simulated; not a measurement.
{"formula": "TiFe3Ni12", "space_group": "P4/mmm", "property": "orbital make-up of the electronic states", "method": {"name": "r²SCAN, with Löwdin's projections of the states", "program": "our DFT code", "known_error": "In our tests on 61 crystals, our DFT code and VASP agreed within 0.05 eV on a centre and 1 point on a share nine times in ten, but another choice of orbitals often changes a share by 10 to 60% of itself, and typically moves a centre by 0.1 eV, or by 0.3 for an early metal's d and 0.7 for a metal's p."}, "notes": ["Our DFT code projects the states on free atoms' orbitals, made orthogonal by Löwdin's method, and our own script averages over energy, so counts and shares are approximate.", "A shell's centre is the mean energy of the middle 80% of its filled states, over all its element's atoms, and its marks are the means around their 10% and 90% points. Its count includes its share of the bonds, so a formally empty shell has one too.", "Energies are from the Fermi level, and states are counted down to −12 eV, or −17 for Ti 3d. A shell may have gaps between its marks, so its centre is a mean and needn't be a level. Weight in a distant band can pull a mark far out, and the centre too.", "Densities of states are of both spins, and are converged to about 5%, except beside narrow peaks and in dips. Those at the Fermi level are averaged over about 0.1 eV, so beside a steep edge they take in its tail.", "The rest of the states lies in shells that aren't named, such as most elements' outer s, or in no orbital, as between the atoms. Most metals' empty p shells aren't projected on, so their neighbours' counts and shares take in part of that weight.", "The remaining notes are on the crystal's structure and ground state.", "r²SCAN puts the magnetic metals Cr, Fe and Co too low in energy beside many of their compounds, so one that has been made can seem unstable, most of all where that element is among its competing phases.", "r²SCAN can give a metal moments that are too large, or that the real one lacks, and can choose the wrong order."], "caution": "The crystal's structure or ground state is in some doubt; see the notes after the results.", "structure": {"cell": {"a": 3.528, "c": 14.142}, "sites": [["Ti", "1a", 0, 0, 0], ["Fe", "1b", 0, 0, 0.5], ["Fe", "2g", 0, 0, 0.2531], ["Ni", "1c", 0.5, 0.5, 0], ["Ni", "1d", 0.5, 0.5, 0.5], ["Ni", "2h", 0.5, 0.5, 0.2518], ["Ni", "4i", 0, 0.5, 0.1288], ["Ni", "4i", 0, 0.5, 0.3761]], "relaxed_in": "r²SCAN", "starting_structure": "a calculated one from the Alexandria database"}, "values": {"filled_shells": {"Ti 3d": {"electrons_per_atom": 3.0, "centre_eV": -2.9, "lower_mark_eV": -4.9, "upper_mark_eV": -0.9}, "Fe 3d": {"electrons_per_atom": 6.5, "centre_eV": -3.86, "lower_mark_eV": -5.6, "upper_mark_eV": -1.5}, "Ni 3d": {"electrons_per_atom": 8.8, "centre_eV": -2.42, "lower_mark_eV": -4.3, "upper_mark_eV": -1.0}}, "states_at_the_fermi_level_per_eV_per_atom": 0.59, "mean_states_per_eV_per_atom_in_ranges_from_the_fermi_level": {"−1.5 to 0 eV": 1.22, "−0.3 to 0 eV": 0.51, "0 to 0.3 eV": 0.53, "0 to 1.5 eV": 0.97}, "shares_at_the_fermi_level_percent": {"Ni 3d": 79, "Fe 3d": 7, "Ti 3d": 3, "the rest": 11}, "states_at_the_fermi_level_per_eV_per_atom_of_its_element": {"Ti 3d": 0.33, "Fe 3d": 0.23, "Ni 3d": 0.62}}, "ground_state": {"method": "r²SCAN", "program": "our DFT code", "energy_above_hull_meV_per_atom": 17, "magnetic_order": "ferromagnetic", "kind_of_order_is_decided_in_this_method": false}, "notes_on_the_results": {"notes": ["Within 1.5 eV of the Fermi level the density of states, per eV and atom and averaged over about 0.1 eV, is highest (2.92) at the lower end of that range. Within 1.5 eV of the Fermi level it is lowest (0.43) at +0.25 eV.", "The remaining notes are on the crystal's structure and ground state.", "The magnetic order is undecided, since the lowest states are too close to rank with confidence."]}, "run_times": {"this_property": ["Our DFT code, r²SCAN single point with density of states (16 atoms, 300 k-points, 1,805-point k-mesh for the density of states, spin-polarised): 97 s on 16 vCPUs (Intel Xeon)."]}}